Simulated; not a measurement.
{"formula": "PuPd3", "space_group": "Pm-3m", "property": "altermagnetism and spin splitting", "method": {"name": "r²SCAN", "program": "dft", "known_error": "Its classing of a given order agreed with a second analysis for all 137 antiferromagnets in our tests, so it is as sure as the calculated order and structure."}, "notes": ["These values belong to the calculated collinear order, which may well not be the real one, and another order would have others.", "The values leave out spin–orbit coupling.", "The remaining notes are on the crystal's structure and ground state.", "A partly filled 5f shell has several states in r²SCAN, and a calculation can end in one that is up to 0.1 eV per atom above the lowest, with another gap and another ranking of the magnetic orders. In our tests, r²SCAN's volumes for metals with moments on plutonium ran from 6% too small to 10% too large.", "The moments on plutonium are the spins alone, without the orbital moment, which opposes the spin and is usually as large or larger. The real moments on plutonium, and their order, may be quite different, and in many such metals they vanish. With five 5f electrons plutonium's real moment is about 1 μB at most, and with six it is zero, so a larger spin here doesn't mean a larger real moment.", "DFT can miss strong correlation in the 5f bands of plutonium, so the real states at the Fermi level may be quite different.", "r²SCAN can give a metal moments that are too large, or that the real one lacks, and can choose the wrong order."], "caution": "The crystal's structure or ground state is in some doubt; see the notes after the results.", "structure": {"cell": {"a": 4.137}, "sites": [["Pu", "1a", 0, 0, 0], ["Pd", "3c", 0, 0.5, 0.5]], "relaxed_in": "r²SCAN", "starting_structure": "a measured one from the Crystallography Open Database"}, "values": {"is_altermagnet": false, "largest_spin_moment_within_a_sphere_μB": 4.62}, "measured": ["Measured: ordered moment 0.8 μB (for Pu, below 24 K, by neutron diffraction).", "Measured: ordered moment 0.8 μB (for Pu).", "Measured: ordered moment 0.8 μB (for Pu, neutron diffraction)."], "ground_state": {"method": "r²SCAN", "program": "dft", "energy_above_hull_meV_per_atom": 0, "magnetic_order": "antiferromagnetic"}, "notes_on_the_results": {"notes": ["In the calculated order, spins are opposed in 1/3 of the Pu–Pu pairs at 4.14 Å and in 2/3 at 5.85 Å. The real crystal's pattern can be another.", "It isn't an altermagnet, since a translation takes one spin's atoms to the other's, which makes the two spins' bands the same at every k-point. None of the orders that were searched is one.", "The remaining notes are on the crystal's structure and ground state.", "Learned potentials relaxed some other structures of this formula and put them higher, and DFT didn't calculate them, so one may still be lower.", "Spin–orbit coupling takes the ground state's density of states at the Fermi level from 0.79 to 1.34 per eV per atom. So large a change may come from a sharp peak, and is then unreliable."]}}